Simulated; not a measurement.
{"material": "amorphous Zr₀.₉Ga₀.₁O₁.₉₅ on GaP", "family": "amorphous insulators on silicon, germanium and other cubic channels", "design": {"channel": "GaP", "host": "Zr", "guest": "Ga", "share": 0.1, "nitrogen": 0}, "what": "one periodic stack of amorphous Zr₀.₉Ga₀.₁O₁.₉₅ and GaP(001), with two interfaces", "formula": "Ga52Zr36O90P40", "method": "A stack is periodic, with two abrupt interfaces on GaP(001), and has no native oxide, interlayer, hydrogen or fixed charge. Both of the channel's faces end in Ga. The insulator has just enough extra anions to take the electrons of the faces' cut bonds. The insulator was melted and quenched between the faces by the learned potential PET-MAD, with every mass set to 25 u, under restraints that keep the channel whole, its back bonds free of anions, the anions apart and the film unpolarised. Then r²SCAN relaxed it for up to about eight steps at one k-point, with the channel's inner planes held, and lined up the two sides by the potentials at their atoms. The insulator's edges are medians over 6 cells of the glass alone, which PET-MAD quenched and r²SCAN relaxed. They are from PBE0 with 1/ε∞ of exact exchange, in one snapshot of PET-MAD's zero-point and 300 K vibrations. The channel's edges are HSE06's at r²SCAN's lattice, with the valence edge raised as spin–orbit coupling raises r²SCAN's. The code is our DFT code, but for the channel's lattice and spin–orbit shift and the glass's ε∞, which are VASP's.", "check_against_measurements": {"summary": "This method failed its check, against internal photoemission from one group on 12 channels and photoemission from seven groups on silicon. Between channels, a change in the insulator's conduction edge over the channel's valence edge was 0.68 eV off (root mean square), where 0.5 was allowed and predicting no change gives 0.70. A change of insulator was 0.69 eV off for electrons, against 0.64, and 0.87 for holes, against 0.92. Without silica, both were about twice as far off as predicting no change. Against internal photoemission, the conduction edges of insulators other than silica lay 0.5 eV too low on silicon, on average, and 0.5 eV too high on germanium. Barriers for holes were 0.7 eV too high on average, and Al₂O₃'s and HfO₂'s on silicon 0.9 to 2.3 eV too high. Nine of the alloy channels weren't compared, SiGe among them. The channel's gap, which the barrier for electrons subtracts, is unchecked, as are the density, the permittivity and the bonds.", "properties": {}}, "caveats": ["The potential feels no long-range field, and it sets where the ions near the interface end up, and so the interface's dipole. Melting eight pairs again in r²SCAN moved their mean barriers by up to 0.7 eV, and the standard errors leave that out.", "A stack has a gap if r²SCAN gives it over 0.3 eV at its one k-point. The others are averaged in, and the mean is unsound if they are the majority.", "By our own rule, a cell is partly crystallised if its cations' strongest Bragg peak is over half a perfect crystal's. Glassy ones have 0.15 to 0.4 of it, and some lie between.", "The hybrid's gaps of these glasses can miss those of real films by about 2 eV either way. Silica's is 9.9 eV against a measured 8.9 (Afanas'ev and Stesmans, 2000)."], "this_stack": {"electron_barrier_ev": 0.96, "hole_barrier_ev": 2.449, "r2scan_gap_at_one_k_point_ev": 2.154}, "mean_of_all_stacks": {"electron_barrier_ev": 0.969, "hole_barrier_ev": 2.44, "percent_with_a_gap": 100.0}, "partly_crystallised": false, "strongest_bragg_peak_of_the_cations": 0.22, "mean_atom_of_the_channel_faces": {"bonds_to_insulator_anions": 2.062, "bonds_to_insulator_cations": 0.125, "bonds_along_the_face": 0.0, "share_with_under_four_bonds": 0.0}, "largest_force_left_ev_angstrom": 0.085, "quench_ps": 14.1, "structure_from_learned_potential": {"lattice_angstrom": [[10.9, 0.0, 0.0], [0.0, 10.9, 0.0], [0.0, 0.0, 30.142]], "sites_fractional": [["Ga", 0.0088, 0.0118, 0.4405], ["Ga", 0.2329, 0.2286, 0.4462], ["Ga", 0.9995, 0.5444, 0.4624], ["Ga", 0.2347, 0.7382, 0.4489], ["Ga", 0.5191, 0.0264, 0.4624], ["Ga", 0.7484, 0.2403, 0.4451], ["Ga", 0.5156, 0.5111, 0.4559], ["Ga", 0.7992, 0.8055, 0.4504], ["P", 0.1164, 0.3859, 0.4135], ["P", 0.3805, 0.1194, 0.4073], ["P", 0.1317, 0.8752, 0.4021], ["P", 0.3806, 0.6232, 0.4094], ["P", 0.6321, 0.3875, 0.4073], ["P", 0.8729, 0.1259, 0.3992], ["P", 0.6264, 0.8859, 0.4143], ["P", 0.8775, 0.64, 0.408], ["Ga", 0.0048, 0.2591, 0.3621], ["Ga", 0.255, 0.0019, 0.3601], ["Ga", 0.0037, 0.7524, 0.3599], ["Ga", 0.2494, 0.4981, 0.3644], ["Ga", 0.5027, 0.2543, 0.363], ["Ga", 0.7455, 0.9982, 0.3601], ["Ga", 0.502, 0.7524, 0.3644], ["Ga", 0.7551, 0.5092, 0.3619], ["P", 0.125, 0.125, 0.3164], ["P", 0.375, 0.375, 0.3164], ["P", 0.125, 0.625, 0.3164], ["P", 0.375, 0.875, 0.3164], ["P", 0.625, 0.125, 0.3164], ["P", 0.875, 0.375, 0.3164], ["P", 0.625, 0.625, 0.3164], ["P", 0.875, 0.875, 0.3164], ["Ga", 0.0, 0.0, 0.2712], ["Ga", 0.25, 0.25, 0.2712], ["Ga", 0.0, 0.5, 0.2712], ["Ga", 0.25, 0.75, 0.2712], ["Ga", 0.5, 0.0, 0.2712], ["Ga", 0.75, 0.25, 0.2712], ["Ga", 0.5, 0.5, 0.2712], ["Ga", 0.75, 0.75, 0.2712], ["P", 0.125, 0.375, 0.226], ["P", 0.375, 0.125, 0.226], ["P", 0.125, 0.875, 0.226], ["P", 0.375, 0.625, 0.226], ["P", 0.625, 0.375, 0.226], ["P", 0.875, 0.125, 0.226], ["P", 0.625, 0.875, 0.226], ["P", 0.875, 0.625, 0.226], ["Ga", 0.0, 0.25, 0.1808], ["Ga", 0.25, 0.0, 0.1808], ["Ga", 0.0, 0.75, 0.1808], ["Ga", 0.25, 0.5, 0.1808], ["Ga", 0.5, 0.25, 0.1808], ["Ga", 0.75, 0.0, 0.1808], ["Ga", 0.5, 0.75, 0.1808], ["Ga", 0.75, 0.5, 0.1808], ["P", 0.125, 0.125, 0.1356], ["P", 0.375, 0.375, 0.1356], ["P", 0.125, 0.625, 0.1356], ["P", 0.375, 0.875, 0.1356], ["P", 0.625, 0.125, 0.1356], ["P", 0.875, 0.375, 0.1356], ["P", 0.625, 0.625, 0.1356], ["P", 0.875, 0.875, 0.1356], ["Ga", 0.0096, 0.9951, 0.0904], ["Ga", 0.2502, 0.2502, 0.0892], ["Ga", 0.0085, 0.4934, 0.0919], ["Ga", 0.2526, 0.7492, 0.088], ["Ga", 0.5064, 0.9994, 0.0879], ["Ga", 0.7484, 0.2479, 0.0895], ["Ga", 0.4988, 0.5009, 0.087], ["Ga", 0.7462, 0.7516, 0.0908], ["P", 0.1377, 0.3842, 0.0449], ["P", 0.3807, 0.1261, 0.0419], ["P", 0.1388, 0.8801, 0.0403], ["P", 0.3703, 0.6231, 0.0392], ["P", 0.6283, 0.3762, 0.0399], ["P", 0.8799, 0.1181, 0.0488], ["P", 0.6368, 0.8763, 0.0394], ["P", 0.8753, 0.6203, 0.0514], ["Ga", 0.9962, 0.2584, 0.0094], ["Ga", 0.2851, 0.9954, 0.9891], ["Ga", 0.0004, 0.7399, 0.0086], ["Ga", 0.2588, 0.502, 0.9809], ["Ga", 0.4858, 0.2662, 0.9952], ["Ga", 0.8054, 0.9721, 0.9973], ["Ga", 0.4884, 0.7654, 0.9988], ["Ga", 0.7804, 0.4891, 0.0007], ["O", 0.736, 0.5828, 0.8365], ["O", 0.9125, 0.8537, 0.9726], ["Zr", 0.1709, 0.2462, 0.9209], ["O", 0.7925, 0.3576, 0.8942], ["Zr", 0.1563, 0.1379, 0.5364], ["Zr", 0.6652, 0.646, 0.8996], ["O", 0.6262, 0.3301, 0.772], ["O", 0.7812, 0.0738, 0.9516], ["O", 0.4984, 0.7199, 0.6741], ["O", 0.1113, 0.1209, 0.4685], ["Zr", 0.3913, 0.5904, 0.6979], ["Zr", 0.0279, 0.1683, 0.7218], ["O", 0.6918, 0.0337, 0.792], ["Zr", 0.9611, 0.4677, 0.9217], ["Zr", 0.9665, 0.2183, 0.8285], ["O", 0.615, 0.0211, 0.8845], ["Zr", 0.4855, 0.7069, 0.7965], ["O", 0.4608, 0.4016, 0.6893], ["O", 0.3731, 0.8615, 0.967], ["Zr", 0.821, 0.9614, 0.7481], ["O", 0.154, 0.139, 0.8586], ["O", 0.3058, 0.8254, 0.4946], ["Zr", 0.6659, 0.7533, 0.6383], ["O", 0.1718, 0.8036, 0.9021], ["Zr", 0.8944, 0.6671, 0.8091], ["O", 0.7496, 0.8482, 0.6956], ["O", 0.8467, 0.9912, 0.5855], ["O", 0.6665, 0.3145, 0.5457], ["O", 0.381, 0.0688, 0.6569], ["Zr", 0.4806, 0.0428, 0.5956], ["Zr", 0.6263, 0.3363, 0.6119], ["O", 0.2961, 0.0995, 0.9383], ["O", 0.858, 0.2744, 0.6114], ["O", 0.4025, 0.1251, 0.825], ["O", 0.3579, 0.9364, 0.8774], ["O", 0.3757, 0.2653, 0.7608], ["O", 0.2471, 0.5748, 0.6599], ["Zr", 0.171, 0.9485, 0.8578], ["Ga", 0.6105, 0.4319, 0.7238], ["O", 0.3239, 0.5801, 0.9249], ["O", 0.1266, 0.6396, 0.4782], ["O", 0.9478, 0.078, 0.7773], ["Zr", 0.4941, 0.2534, 0.5204], ["O", 0.0411, 0.2686, 0.5547], ["Zr", 0.5532, 0.1606, 0.7876], ["O", 0.8508, 0.5987, 0.7525], ["O", 0.2982, 0.869, 0.6958], ["O", 0.081, 0.6889, 0.7908], ["O", 0.0688, 0.1695, 0.965], ["O", 0.6017, 0.1782, 0.4686], ["O", 0.2099, 0.1566, 0.6001], ["O", 0.8414, 0.1155, 0.8633], ["O", 0.8087, 0.7452, 0.5922], ["O", 0.5106, 0.095, 0.7246], ["O", 0.7869, 0.7654, 0.5092], ["Zr", 0.2209, 0.8206, 0.5517], ["Zr", 0.9822, 0.7716, 0.9125], ["Zr", 0.7377, 0.6228, 0.5456], ["O", 0.3401, 0.2968, 0.8821], ["O", 0.7894, 0.7912, 0.8931], ["O", 0.8894, 0.5166, 0.5121], ["Zr", 0.1118, 0.6404, 0.6221], ["O", 0.8445, 0.0984, 0.7023], ["Ga", 0.8645, 0.7103, 0.7066], ["O", 0.1388, 0.4222, 0.9445], ["O", 0.3027, 0.2201, 0.5047], ["O", 0.5365, 0.7078, 0.9427], ["O", 0.464, 0.2293, 0.5852], ["O", 0.8968, 0.3752, 0.9791], ["Zr", 0.1557, 0.8342, 0.7422], ["O", 0.3034, 0.6682, 0.7513], ["O", 0.1381, 0.8308, 0.6306], ["Zr", 0.8708, 0.4698, 0.6549], ["O", 0.5033, 0.8498, 0.7598], ["O", 0.6038, 0.2394, 0.852], ["O", 0.5562, 0.4872, 0.8819], ["O", 0.9789, 0.3312, 0.6851], ["Ga", 0.4131, 0.4382, 0.9083], ["O", 0.4348, 0.4298, 0.5037], ["Zr", 0.0807, 0.2811, 0.6269], ["O", 0.9694, 0.8359, 0.7311], ["Zr", 0.3815, 0.2312, 0.6972], ["O", 0.8559, 0.2672, 0.4892], ["O", 0.0897, 0.9641, 0.5428], ["O", 0.914, 0.9165, 0.4771], ["Zr", 0.4427, 0.1042, 0.8907], ["O", 0.8086, 0.8306, 0.8015], ["O", 0.3804, 0.3783, 0.9672], ["Zr", 0.768, 0.9463, 0.855], ["O", 0.2853, 0.6506, 0.5723], ["O", 0.9842, 0.9111, 0.8651], ["O", 0.7061, 0.3815, 0.676], ["O", 0.5803, 0.6848, 0.5809], ["O", 0.2048, 0.2471, 0.6825], ["O", 0.8597, 0.3462, 0.8065], ["Zr", 0.8679, 0.3507, 0.5446], ["O", 0.3331, 0.6921, 0.8373], ["Zr", 0.7011, 0.3969, 0.8355], ["Zr", 0.2653, 0.2711, 0.8144], ["O", 0.0482, 0.7304, 0.5619], ["O", 0.6423, 0.1512, 0.6273], ["O", 0.9654, 0.612, 0.8744], ["O", 0.5704, 0.9209, 0.6358], ["O", 0.547, 0.7535, 0.8576], ["O", 0.1329, 0.016, 0.7124], ["O", 0.7805, 0.5645, 0.9448], ["O", 0.0326, 0.3287, 0.8802], ["O", 0.4967, 0.0466, 0.5255], ["Zr", 0.1968, 0.9986, 0.6466], ["O", 0.7466, 0.6145, 0.671], ["O", 0.5441, 0.2056, 0.9411], ["O", 0.5911, 0.5977, 0.5022], ["O", 0.4925, 0.4615, 0.5998], ["O", 0.9789, 0.6309, 0.6687], ["O", 0.0218, 0.1084, 0.6455], ["Zr", 0.7155, 0.1901, 0.9104], ["O", 0.0334, 0.638, 0.9593], ["O", 0.0283, 0.4638, 0.6103], ["O", 0.2029, 0.9178, 0.7951], ["O", 0.3234, 0.9418, 0.5871], ["O", 0.5367, 0.5684, 0.7516], ["O", 0.1058, 0.2493, 0.7784], ["Ga", 0.2194, 0.6054, 0.8043], ["Zr", 0.3755, 0.7587, 0.9025], ["Zr", 0.9198, 0.861, 0.5479], ["O", 0.7706, 0.4807, 0.5929], ["Zr", 0.8226, 0.1048, 0.6352], ["O", 0.2488, 0.4483, 0.8143], ["Zr", 0.4721, 0.9172, 0.6979], ["Zr", 0.4463, 0.5738, 0.5546]]}, "structure_after_r2scan": {"lattice_angstrom": [[10.9, 0.0, 0.0], [0.0, 10.9, 0.0], [0.0, 0.0, 30.142]], "sites_fractional": [["Ga", 0.002, 0.0083, 0.442], ["Ga", 0.2258, 0.226, 0.4478], ["Ga", 0.9931, 0.5408, 0.4636], ["Ga", 0.2302, 0.7311, 0.4502], ["Ga", 0.512, 0.022, 0.4628], ["Ga", 0.742, 0.2354, 0.4463], ["Ga", 0.5084, 0.5059, 0.4561], ["Ga", 0.7932, 0.8014, 0.4504], ["P", 0.112, 0.3838, 0.4143], ["P", 0.3751, 0.1186, 0.4082], ["P", 0.1291, 0.873, 0.404], ["P", 0.3766, 0.6205, 0.4095], ["P", 0.6292, 0.3846, 0.408], ["P", 0.8691, 0.1242, 0.3999], ["P", 0.6222, 0.8839, 0.4142], ["P", 0.8747, 0.6378, 0.4083], ["Ga", 0.0025, 0.2566, 0.3622], ["Ga", 0.2522, 0.9993, 0.3606], ["Ga", 0.0023, 0.7509, 0.3604], ["Ga", 0.2464, 0.4957, 0.3643], ["Ga", 0.5003, 0.2518, 0.3633], ["Ga", 0.7432, 0.9962, 0.3602], ["Ga", 0.4999, 0.7503, 0.3644], ["Ga", 0.7529, 0.5067, 0.3621], ["P", 0.125, 0.125, 0.3164], ["P", 0.375, 0.375, 0.3164], ["P", 0.125, 0.625, 0.3164], ["P", 0.375, 0.875, 0.3164], ["P", 0.625, 0.125, 0.3164], ["P", 0.875, 0.375, 0.3164], ["P", 0.625, 0.625, 0.3164], ["P", 0.875, 0.875, 0.3164], ["Ga", 0.0, 0.0, 0.2712], ["Ga", 0.25, 0.25, 0.2712], ["Ga", 0.0, 0.5, 0.2712], ["Ga", 0.25, 0.75, 0.2712], ["Ga", 0.5, 0.0, 0.2712], ["Ga", 0.75, 0.25, 0.2712], ["Ga", 0.5, 0.5, 0.2712], ["Ga", 0.75, 0.75, 0.2712], ["P", 0.125, 0.375, 0.226], ["P", 0.375, 0.125, 0.226], ["P", 0.125, 0.875, 0.226], ["P", 0.375, 0.625, 0.226], ["P", 0.625, 0.375, 0.226], ["P", 0.875, 0.125, 0.226], ["P", 0.625, 0.875, 0.226], ["P", 0.875, 0.625, 0.226], ["Ga", 0.0, 0.25, 0.1808], ["Ga", 0.25, 0.0, 0.1808], ["Ga", 0.0, 0.75, 0.1808], ["Ga", 0.25, 0.5, 0.1808], ["Ga", 0.5, 0.25, 0.1808], ["Ga", 0.75, 0.0, 0.1808], ["Ga", 0.5, 0.75, 0.1808], ["Ga", 0.75, 0.5, 0.1808], ["P", 0.125, 0.125, 0.1356], ["P", 0.375, 0.375, 0.1356], ["P", 0.125, 0.625, 0.1356], ["P", 0.375, 0.875, 0.1356], ["P", 0.625, 0.125, 0.1356], ["P", 0.875, 0.375, 0.1356], ["P", 0.625, 0.625, 0.1356], ["P", 0.875, 0.875, 0.1356], ["Ga", 0.0091, 0.9944, 0.0908], ["Ga", 0.2502, 0.2498, 0.0893], ["Ga", 0.0064, 0.4949, 0.0921], ["Ga", 0.2528, 0.7481, 0.0881], ["Ga", 0.505, 0.9991, 0.0881], ["Ga", 0.7471, 0.248, 0.0899], ["Ga", 0.4978, 0.5002, 0.0873], ["Ga", 0.7448, 0.7519, 0.091], ["P", 0.1338, 0.3826, 0.045], ["P", 0.3751, 0.1212, 0.0425], ["P", 0.1341, 0.8762, 0.0405], ["P", 0.3667, 0.6183, 0.0397], ["P", 0.6237, 0.3716, 0.0402], ["P", 0.8765, 0.1154, 0.0502], ["P", 0.6324, 0.8741, 0.0396], ["P", 0.8699, 0.617, 0.0517], ["Ga", 0.9912, 0.2547, 0.0103], ["Ga", 0.2759, 0.9894, 0.9899], ["Ga", 0.9949, 0.7356, 0.0089], ["Ga", 0.2493, 0.4927, 0.9824], ["Ga", 0.4792, 0.2596, 0.996], ["Ga", 0.801, 0.9691, 0.999], ["Ga", 0.4824, 0.7613, 0.9996], ["Ga", 0.7742, 0.4846, 0.0012], ["O", 0.7249, 0.5713, 0.8374], ["O", 0.9056, 0.8499, 0.9731], ["Zr", 0.1598, 0.2365, 0.9212], ["O", 0.7783, 0.3497, 0.8956], ["Zr", 0.1471, 0.1308, 0.5376], ["Zr", 0.653, 0.6359, 0.9002], ["O", 0.6132, 0.3216, 0.7728], ["O", 0.7758, 0.078, 0.9556], ["O", 0.484, 0.7118, 0.6744], ["O", 0.1037, 0.1186, 0.4699], ["Zr", 0.3781, 0.582, 0.6983], ["Zr", 0.0138, 0.159, 0.7224], ["O", 0.6773, 0.0235, 0.7933], ["Zr", 0.9527, 0.4599, 0.922], ["Zr", 0.9545, 0.2058, 0.8294], ["O", 0.6057, 0.0099, 0.8874], ["Zr", 0.4679, 0.6972, 0.7969], ["O", 0.4471, 0.3925, 0.6899], ["O", 0.3653, 0.8555, 0.968], ["Zr", 0.8045, 0.9517, 0.7483], ["O", 0.1416, 0.1281, 0.8594], ["O", 0.3035, 0.8101, 0.4975], ["Zr", 0.6507, 0.7457, 0.6377], ["O", 0.1602, 0.7978, 0.9045], ["Zr", 0.8802, 0.6569, 0.8094], ["O", 0.7304, 0.8403, 0.697], ["O", 0.8346, 0.9856, 0.5859], ["O", 0.6551, 0.3113, 0.5464], ["O", 0.3689, 0.0599, 0.6579], ["Zr", 0.4674, 0.0364, 0.5958], ["Zr", 0.6125, 0.3304, 0.6123], ["O", 0.288, 0.0914, 0.9389], ["O", 0.8432, 0.2686, 0.6125], ["O", 0.3902, 0.1153, 0.8261], ["O", 0.3473, 0.9266, 0.8781], ["O", 0.3638, 0.2567, 0.7618], ["O", 0.2302, 0.5672, 0.6627], ["Zr", 0.1605, 0.938, 0.8585], ["Ga", 0.5969, 0.4236, 0.7247], ["O", 0.3142, 0.5723, 0.9272], ["O", 0.1201, 0.6354, 0.4801], ["O", 0.9314, 0.0695, 0.7776], ["Zr", 0.4857, 0.2479, 0.5203], ["O", 0.0304, 0.2599, 0.5568], ["Zr", 0.5396, 0.1512, 0.7886], ["O", 0.8356, 0.5882, 0.7528], ["O", 0.2856, 0.8624, 0.6975], ["O", 0.0661, 0.6778, 0.7901], ["O", 0.0679, 0.161, 0.9683], ["O", 0.5957, 0.1723, 0.47], ["O", 0.2003, 0.1496, 0.6016], ["O", 0.8301, 0.1045, 0.865], ["O", 0.7941, 0.7398, 0.592], ["O", 0.4972, 0.0859, 0.7256], ["O", 0.7783, 0.7581, 0.5091], ["Zr", 0.2099, 0.8107, 0.5525], ["Zr", 0.97, 0.7637, 0.9133], ["Zr", 0.7269, 0.6159, 0.5452], ["O", 0.3276, 0.2884, 0.8833], ["O", 0.7772, 0.7819, 0.8935], ["O", 0.8793, 0.5094, 0.5126], ["Zr", 0.0981, 0.6321, 0.6229], ["O", 0.8315, 0.0877, 0.7024], ["Ga", 0.848, 0.7014, 0.707], ["O", 0.1306, 0.4128, 0.9441], ["O", 0.2936, 0.2147, 0.5066], ["O", 0.5278, 0.701, 0.9436], ["O", 0.4535, 0.2222, 0.585], ["O", 0.8925, 0.372, 0.9803], ["Zr", 0.1401, 0.8246, 0.7423], ["O", 0.2921, 0.659, 0.7528], ["O", 0.1237, 0.8223, 0.6331], ["Zr", 0.8576, 0.4614, 0.6555], ["O", 0.4899, 0.8401, 0.7604], ["O", 0.5919, 0.2276, 0.8526], ["O", 0.5444, 0.4766, 0.8829], ["O", 0.9647, 0.322, 0.6859], ["Ga", 0.4012, 0.4292, 0.9095], ["O", 0.4254, 0.4234, 0.5035], ["Zr", 0.0697, 0.273, 0.6282], ["O", 0.9525, 0.8266, 0.7314], ["Zr", 0.3686, 0.2217, 0.6981], ["O", 0.8471, 0.2552, 0.4918], ["O", 0.0807, 0.9564, 0.5439], ["O", 0.9058, 0.9124, 0.4782], ["Zr", 0.4334, 0.094, 0.8919], ["O", 0.7962, 0.8209, 0.802], ["O", 0.3735, 0.3718, 0.9687], ["Zr", 0.7557, 0.9365, 0.8555], ["O", 0.2716, 0.642, 0.5754], ["O", 0.9732, 0.9015, 0.8655], ["O", 0.6916, 0.3754, 0.6766], ["O", 0.5675, 0.6744, 0.5814], ["O", 0.1913, 0.2362, 0.6846], ["O", 0.8478, 0.3345, 0.8083], ["Zr", 0.8587, 0.3441, 0.5458], ["O", 0.3158, 0.6835, 0.839], ["Zr", 0.6884, 0.3865, 0.8364], ["Zr", 0.2528, 0.2621, 0.8149], ["O", 0.0357, 0.724, 0.5631], ["O", 0.6288, 0.1454, 0.6283], ["O", 0.9547, 0.6034, 0.8747], ["O", 0.5578, 0.9133, 0.6359], ["O", 0.5314, 0.7398, 0.8582], ["O", 0.1161, 0.0053, 0.713], ["O", 0.771, 0.5578, 0.9452], ["O", 0.0179, 0.3157, 0.8819], ["O", 0.4871, 0.0399, 0.5263], ["Zr", 0.1841, 0.9895, 0.6475], ["O", 0.7326, 0.6083, 0.6713], ["O", 0.5335, 0.196, 0.942], ["O", 0.58, 0.5919, 0.5031], ["O", 0.4767, 0.4538, 0.5997], ["O", 0.9639, 0.6218, 0.6694], ["O", 0.0093, 0.1012, 0.6462], ["Zr", 0.7053, 0.182, 0.9118], ["O", 0.0232, 0.6315, 0.9598], ["O", 0.0163, 0.4553, 0.6115], ["O", 0.1874, 0.9059, 0.7955], ["O", 0.3103, 0.9329, 0.5883], ["O", 0.5215, 0.5589, 0.7522], ["O", 0.0936, 0.2372, 0.7796], ["Ga", 0.2046, 0.5967, 0.8053], ["Zr", 0.3639, 0.7502, 0.9042], ["Zr", 0.9082, 0.8555, 0.5483], ["O", 0.7588, 0.4754, 0.5937], ["Zr", 0.8089, 0.0979, 0.6355], ["O", 0.2337, 0.4389, 0.8154], ["Zr", 0.4603, 0.9084, 0.6985], ["Zr", 0.4323, 0.5673, 0.5546]]}, "definitions": "The barrier for holes is the channel's valence edge less the insulator's, and that for electrons is the insulator's conduction edge less the channel's. By our own rule, the glass's valence edge passes over one filled level for every 20 anions, which in oxides usually puts it 0.2 to 0.7 eV under the highest, and with nitrogen can put it further. Its conduction edge passes over up to as many empty levels that are spread over fewer than ten atoms.", "run_times": ["r²SCAN and HSE06 on the channel's crystal in our DFT code (8 atoms): 15 s on 16 vCPUs (AMD EPYC).", "melt, quench and vibrations of the glass with PET-MAD, 6 runs (103 atoms): 2,707 to 3,228 s each on 4 vCPUs (AMD EPYC).", "r²SCAN relaxation of the glass in our DFT code, 6 runs (103 atoms): 132 to 308 s each on 16 vCPUs (AMD EPYC).", "levels of the glass in our DFT code, once with HSE06 and twice with dielectric-dependent PBE0, 6 runs (103 atoms): 269 to 403 s each on 16 vCPUs (AMD EPYC, Intel Xeon).", "melt and quench of the insulator on the channel with PET-MAD, 10 runs (218 atoms): 753 to 1,411 s each on 16 vCPUs (AMD EPYC, Intel Xeon).", "r²SCAN relaxation of the stack in our DFT code, 10 runs (218 atoms): 116 to 218 s each on 16 vCPUs (AMD EPYC)."]}